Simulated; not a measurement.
{"formula": "Sr(BH4)2", "space_group": "Pbcn", "property": "refractive index and optical absorption", "method": {"name": "r²SCAN by independent particles, moved to HSE06's gap, without excitons, local fields, phonons or spin–orbit coupling", "program": "dft", "known_error": "In our tests on 54 crystals with direct gaps over 1.2 eV, it missed the refractive index measured below the gap by 3% on average, while Abbe numbers were about a quarter too high, and absorption near the edge was often only half the measured."}, "notes": ["The onsets share the error of HSE06's gap. In our tests on 19 crystals other than halides to which it gave over 6 eV, HSE06 missed the measured gap, mostly an edge of absorption, by 0.65 eV on average, and was usually too narrow.", "Coordinates of k are in the reciprocal axes of the conventional cell.", "The remaining notes are on the crystal's structure and ground state.", "The gap in r²SCAN is typically 20 to 30% too narrow, by our tests."], "values": {"refractive_index_at_long_wavelengths": 1.61, "electronic_permittivity": 2.59, "refractive_index_at_589_nm": 1.63, "refractive_index_at_589_nm_by_polarisation": {"along a": 1.62, "along b": 1.63, "along c": 1.64}, "birefringence_at_long_wavelengths": 0.023, "birefringence_at_589_nm": 0.025, "abbe_number": 46, "onset_of_direct_absorption_at_1_per_μm_eV": 7.46, "onset_above_band_gap_eV": 0.34, "onset_of_direct_absorption_at_10_per_μm_eV": 7.67, "direct_absorption_at_589_nm_per_μm": 0, "efficiency_of_an_ideal_solar_cell_0.5_μm_thick_by_direct_absorption_percent": 0.0}, "structure": {"cell": {"a": 6.759, "b": 8.523, "c": 7.744}, "sites": [["Sr", "4c", 0, 0.1335, 0.25], ["B", "8d", 0.2105, 0.1529, 0.5765], ["H", "8d", 0.0358, 0.1166, 0.5823], ["H", "8d", 0.2068, 0.3934, 0.2072], ["H", "8d", 0.2079, 0.4044, 0.9513], ["H", "8d", 0.2095, 0.2956, 0.5654]], "relaxed_in": "r²SCAN", "starting_structure": "a calculated one from the Materials Cloud three-dimensional crystals database, as copied in the data set Massive Atomic Diversity"}, "ground_state": {"method": "r²SCAN", "program": "dft", "energy_above_hull_meV_per_atom": 0, "magnetic_order": "none"}, "notes_on_the_results": {"notes": ["Every transition is moved up by 0.82 eV, which makes the least direct gap 7.26 eV, as in HSE06. The band gap in HSE06 is 7.11 eV, and without phonons nothing is absorbed between the two.", "The transition across r²SCAN's least direct gap, at a point near k = (0, 0, 0.17), is weak: its Kane energy 2|p|²/m is 0.19 eV, as a mean over polarisations (0.00 along a, 0.56 along b and 0.00 along c). The first transition at that point whose mean Kane energy is 1 eV or more lies 0.63 eV higher.", "Some polarisation reaches 1 per μm at 7.29 eV, and at 7.56 eV all of them do, a spread of 0.27 eV. By axis, it is first reached at 7.49 eV along a, 7.29 eV along b and 7.56 eV along c.", "Up to 14 eV, the mean ε₂, smoothed, has a peak of 4.4 at 8.9 eV."]}, "run_times": {"this_property": ["HSE06 single point with band energies (44 atoms, 3×3×3 k-mesh, bands at 11 k-points): 21 s on 16 vCPUs (AMD EPYC).", "r²SCAN single point with independent-particle optics, 2 runs (44 atoms, 48 k-points): 11 s (1 k-point for the optics, 98 empty bands) and 2.1 min (134 empty bands) on 16 vCPUs (AMD EPYC).", "Together these used 42 vCPU-minutes."]}}